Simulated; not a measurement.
{"formula": "BaNiNpS3", "space_group": "Cmcm", "property": "magnetic ground state among collinear orders", "method": {"name": "r²SCAN", "program": "dft", "known_error": "On compounds of Ce, Yb and the actinides in our tests, it told rightly whether a magnet has a net moment or is an antiferromagnet in 29 of 41, and gave moments to 30 of 43 that have no magnetic order."}, "notes": ["The moments are spins alone, and a site's is that within a sphere whose radius is about 0.4 of its atom's shortest bond.", "A label such as S1 counts that element's sites, in the structure's order.", "The values with spin–orbit coupling rest on a further run, with no atom moved and the spins started along c. All the others leave it out. A small change in an actinide's spin doesn't show that the coupling matters little.", "A partly filled 5f shell has several states in r²SCAN, and a calculation can end in one that is up to 0.1 eV per atom above the lowest, with another gap and another ranking of the magnetic orders.", "The moments on neptunium are the spins alone, without the orbital moment, which opposes the spin and is usually as large or larger. The real moments on neptunium, and their order, may be quite different, or they may vanish.", "r²SCAN puts the filled 5f levels of neptunium too high and the empty ones too low, so the real gap may be much wider than r²SCAN's.", "The ground state's two gaps alone don't show whether spin–orbit coupling has inverted the bands."], "caution": "Some of these results are doubtful; see the notes after them.", "structure": {"cell": {"a": 3.983, "b": 13.446, "c": 10.197}, "sites": [["Ba", "4c", 0, 0.2603, 0.25], ["Ni", "4c", 0, 0.5305, 0.25], ["Np", "4a", 0, 0, 0], ["S", "4c", 0, 0.9402, 0.25], ["S", "8f", 0, 0.3691, 0.5701]], "relaxed_in": "r²SCAN", "starting_structure": "a calculated one from the Alexandria database"}, "values": {"magnetic_order": "ferrimagnetic", "kind_of_order_is_decided_in_this_method": false, "net_moment_μB_per_formula_unit": 3.0, "magnetisation_T": 0.26, "site_moments_μB": {"Ni": -0.41, "Np": 3.16, "S1": -0.05, "S2": -0.05}, "with_spin_orbit": {"sizes_of_spin_moments_μB": {"Ni": 0.37, "Np": 2.99}, "net_spin_moment_μB_per_formula_unit": 2.87}, "without_it_on_the_same_k_points": {"sizes_of_spin_moments_μB": {"Ni": 0.41, "Np": 3.16}, "net_spin_moment_μB_per_formula_unit": 3.0}, "list_of_orders": [{"order": "the ground state's order (spins opposed in all of the Ni–Np pairs at 3.26 Å, none of the Np–Np pairs at 3.98 Å, none at 5.10 Å, all of the Ni–Np pairs at 6.81 Å and none of the Np–Np pairs at 7.01 Å)", "energy_meV_per_magnetic_atom": 0}, {"order": "spins opposed in all of the Ni–Np pairs at 3.26 Å, none of the Np–Np pairs at 3.98 Å, none at 5.10 Å, none of the Ni–Np pairs at 6.81 Å and all of the Np–Np pairs at 7.01 Å", "energy_meV_per_magnetic_atom": 0.4}, {"order": "spins opposed in all of the Np–Np pairs at 3.98 Å, none at 5.10 Å and half at 7.01 Å (no moment on Ni)", "energy_meV_per_magnetic_atom": 28}, {"order": "spins opposed in all of the Np–Np pairs at 3.98 Å, all at 5.10 Å and half at 7.01 Å (no moment on Ni)", "energy_meV_per_magnetic_atom": 29}]}, "ground_state": {"method": "r²SCAN", "program": "dft", "energy_above_hull_meV_per_atom": 0}, "notes_on_the_results": {"notes": ["By their coarse meshes of k-points, the list's energies can be several meV off.", "The magnetic order is undecided, since the lowest states are too close to rank with confidence. One of them has opposed spins and no net moment, and the values are for another. The pairs that S bridges at over 140° are Np–S–Np at 5.10 Å (145°), all parallel.", "This is the lowest state found from 13 collinear starts. The list's distances and energies, per Np, are from rougher runs with fewer k-points, on the structure relaxed from parallel spins. Some spins of a parallel start turned over by themselves, so there is no relaxed parallel state to compare with. The gap depends on the order: in r²SCAN and on the same k-points, another state, with opposed spins and no net moment, has a gap that is 0.12 eV wider. The list leaves out further states, from +32 up."]}}